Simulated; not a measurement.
{"formula": "NaAlMo2O8", "space_group": "C2/c", "property": "effective masses", "method": {"name": "r²SCAN without spin–orbit coupling or phonons, as the bare bands' conductivity masses, averaged over each edge's carriers at 300 K", "program": "The DFT code and BoltzTraP2 26.3.1"}, "notes": ["A carrier's mass is the harmonic mean over directions.", "The distance to the next band is the least at one k-point, among the states within 0.1 eV of the edge.", "Values are capped at 50 mₑ. A heavier mass is only rough, and the interpolation's noise can make it far too light.", "Coordinates of k are in the reciprocal axes of the conventional cell.", "The remaining notes are on the crystal's structure and ground state.", "In a wide-gap oxide of Ti, V, Nb, Ta, Mo or W, the gap in r²SCAN is typically 0 to 15% below the measured edge of absorption, by our tests."], "caution": "Some of these results are doubtful; see the notes after them.", "structure": {"cell": {"a": 9.636, "b": 5.238, "c": 13.313, "beta": 90.49}, "sites": [["Na", "4e", 0, 0.0755, 0.25], ["Al", "4a", 0, 0, 0], ["Mo", "8f", 0.1736, 0.4655, 0.6189], ["O", "8f", 0.0731, 0.1769, 0.6126], ["O", "8f", 0.0952, 0.3001, 0.0426], ["O", "8f", 0.1518, 0.0903, 0.4202], ["O", "8f", 0.171, 0.4172, 0.2396]], "relaxed_in": "r²SCAN", "starting_structure": "a measured one from the Crystallography Open Database"}, "values": {"electron_mass_mₑ": 4.3, "electron_masses_by_direction_mₑ": {"along a": 2.8, "along b": 3.0, "along c": "over 50"}, "electron_density_of_states_mass_mₑ": 5.7, "effective_density_of_conduction_states_at_300_K_per_cm3": 3.4e+20, "conduction_bottom_at": "zone-boundary point k = (0.5, 0.5, −0.5)", "distance_to_the_next_conduction_band_eV": 0.08, "hole_mass_mₑ": 6.2, "hole_masses_by_direction_mₑ": {"along b": 4.6, "at 12° from the normal to the bc plane": 6.5, "at 12° from c": 9.2}, "hole_density_of_states_mass_mₑ": 6.1, "effective_density_of_valence_states_at_300_K_per_cm3": 3.8e+20, "valence_top_at": "Γ", "distance_to_the_next_valence_band_eV": 0.0}, "ground_state": {"method": "r²SCAN", "program": "dft", "energy_above_hull_meV_per_atom": 0, "magnetic_order": "none"}, "notes_on_the_results": {"notes": ["Electrons, whose edge lies at the zone-boundary point k = (0.5, 0.5, −0.5): 2.79 mₑ along a, 3.02 along b and 67 along c, with a harmonic mean of 4.26. Their density-of-states mass, with all bands and valleys, is 5.66 mₑ. At the edge's own wavevector, the next band lies 0.25 eV higher. Among the states within 0.1 eV of the edge, that vertical distance falls to about 0.08 eV."], "on_the_method": {"known_error": "We have no test on bands as narrow as its electrons' and holes', whose masses depend strongly on the functional, and whose real carriers often hop as small polarons."}}, "run_times": {"this_property": ["r²SCAN single point with band energies, 5 runs (24 atoms, 30 k-points): from 11 s (bands at 57 k-points) to 30 s (bands at 320 k-points) on 16 vCPUs (AMD EPYC), summing to 1.9 min.", "BoltzTraP2, band interpolation and Boltzmann transport (24 atoms, 18 bands, 416 irreducible k-points): 12 s on 4 vCPUs (AMD EPYC).", "Together these used 31 vCPU-minutes."]}}